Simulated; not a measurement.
{"property": "capture of carriers at a defect's level", "host": "4H-SiC", "formula": "SiC", "space_group": "P6_3mc", "defect": "Be on a site of Si next to Ga on a site of Si", "symbol": "Be_Si–Ga_Si", "level": "(0/-1)", "lies_on": "the hexagonal site of Si and the hexagonal site of Si", "series": ["Capture at the levels of Be_Si–Ga_Si in 4H-SiC", "Capture at the (0/-1) level of Be_Si in 4H-SiC, alone and with a neighbouring defect", "Capture at the (0/-1) level of Ga_Si in 4H-SiC, alone and with a neighbouring defect"], "method": "Every value is calculated by DFT, and not measured, in our plane-wave PAW DFT code. Each is under its method's name: the screened hybrid HSE06; DD-r²SCAN, which is r²SCAN with a share of 1/ε∞ = 0.151 of unscreened exact exchange; the middle-range hybrid HISS; or plain r²SCAN, whose gap is too narrow. The cell has 160 sites, on r²SCAN's lattice, with a shifted 2×2×2 k-mesh and smooth cutoffs centred on 390 eV (HSE06, DD-r²SCAN, HISS and r²SCAN). Each charge's start came from a search of many sites, shapes and spins in r²SCAN and HSE06, on an earlier build. HSE06 relaxed those starts. To find two states that a downhill path joins, one charge's structure is then given the other charge and relaxed. Each method relaxed both states at those spins, and followed each along the line through the minima, with closed shells kept unpolarised. Lower electronic states were searched for at both minima's structures, and not at the other points. The points take a looser SCF tolerance than the default, which moved a test's energy by under 0.2 meV. Where the carrier leaves its orbital on the defect, the difference of the two curves is extended as a straight line. Levels have Kumagai and Oba's correction (Phys. Rev. B 89, 195205), and count from that method's own band edges. The ions beyond the cell are added, as a second vibration that a point charge displaces, to the relaxation energies, Huang–Rhys factors, light, barriers and cross-sections. Cross-sections follow Alkauskas, Yan and Van de Walle (Phys. Rev. B 90, 075202), on each method's anharmonic curves. All take HSE06's electron–phonon coupling with the bands within 26 meV of the edge, uncorrected for the cell's charge, and a point charge's Sommerfeld factor at HSE06's harmonic mean mass. That analysis is by our own code. There is no spin–orbit coupling, dispersion term, vibrational entropy or narrowing of the gap by vibrations.", "lab_check": {"result": "This kind missed most of the marks that were set before it was compared with measurements. Only its levels passed. The figures are HSE06's, mostly for Si, Ge and GaN, and no gate oxide or silicon nitride was checked.", "levels": "Passed in HSE06 and DD-r²SCAN, and missed in the other two. 55 of 57 were found, and missed by 0.13 eV on average (10% of the gap), and by up to 0.67. DD-r²SCAN's missed by 0.13, HISS's by 0.18 and r²SCAN's by 0.28. Differences within a host missed by 0.14 eV, which is 90% of their mean size, though those over 0.2 eV had the right sign in 93% of pairs. The only three in oxides (Ga₂O₃ and ZnO) were all about 0.4 eV too shallow (34 to 71% of their depth). HSE06's gaps of GaN and AlN are 8% too narrow, and the other hybrids' 5 to 16% too wide. Oxides' gaps may be further off.", "relaxation_energies": "Missed. 20 were too large by 0.17 eV on average (53% of the measured mean), as an offset and not a factor, and the other hybrids' were larger still. In GaN about 0.07 eV of that comes from how the measured ones are defined. Changes within a host were good to 28%, and those over 0.1 eV had the right sign in 96% of pairs. Ten phonon energies were 37% too low, largely as they leave out the ions beyond the cell.", "light": "Missed. All 16 energies were too low, by 0.45 eV on average (17%; DD-r²SCAN's missed by 12% and HISS's by 11%) and by up to 1.3 in ZnO, though changes over 0.2 eV within a host all had the right sign. Ten widths in GaN were within 11% on average, but their order was unreliable.", "cross_sections": "Missed badly. 30 of 44 got a value. The 16 that release under three times their relaxation energy were off by a median factor of 10, and by up to 10⁵. The other 14 were off by a median factor of about 6,000, and by up to 10¹⁰ or more, nearly all too low, as were all 7 at attractive centres.", "barriers": "Missed. The cross-sections' own had a value for only 11, which missed by 0.02 eV on average, or as much as their size. Of the 16 classical barriers on the curves, 8 were under 0.1 eV, and the rest were 0.12 to 2.3 eV. So a high barrier or a small cross-section here doesn't show that the real capture is slow."}, "known_error": "A random sample, of 69 levels of 25 defects, was repeated in HSE06 in a cell about twice as large, at one k-point. In gaps over 2 eV the levels moved by 0.3% of the gap on average, the relaxation energies by 1.5% of their mean and the barriers by 5% of theirs. In narrower gaps those were 1.3%, 7% and 27%, the last mostly in a few cases. Cross-sections typically moved under twofold, but at worst by over 10⁵ (in Ge). By the later, fuller set of those repeats, about one in nine distances between the minima, and one in seven Huang–Rhys factors, moved by 10% or more. Searching 26 crossings in all coordinates changed their barriers by about 20% of their mean, and lowered 5 by over 0.1 eV. In a small cell, VASP's HSE06 repeated 172 sums of the two relaxation energies to 0.3% of their mean in the wider gaps, and to 0.5% in the narrower. In one more it ended in another electronic state, and was 55% higher. A barrier that rests on an extended curve is rough. Searching 61 defects again, with three times the random moves, found a lower state at 7 of their 183 stable charges (4%).", "definitions": "Q is the mass-weighted distance along the straight line from the higher charge's minimum (x = 0) to the lower's (x = 1). A charge's relaxation energy is its energy at the other's structure above its own minimum. Its phonon energy is from the cell's curvature along Q about that minimum, and its Huang–Rhys factor counts the phonons in its relaxation. A barrier on the curves is the least classical energy at which the two states meet, with the carrier at its band's edge. Tunnelling or a crossing off the line can make a real activation energy far lower, and a repulsive centre's field adds to it. Marcus's is (released − λ)²/4λ, for the mean relaxation energy λ, where the two are within twofold. A capture is inverted if it releases more than the final charge's relaxation energy. Light's energies are vertical ones, between the level and that band's edge. They're given where they lie in the gap and both charges keep the carrier on the defect, and don't show that it glows. A width is at half height, for a Gaussian. It takes one vibration along the line for all those in the cell, and so is narrower than they would give wherever soft and stiff ones both take part. A cross-section is for direct capture by many phonons alone, into one final structure, and is the coefficient over √(3kT/m), with the density-of-states mass. It leaves out capture through excited or hydrogen-like states, other vibrations, Auger capture and light, so a real one can be far larger. The carrier is taken to be in its band, though many oxides trap holes by themselves. A host's atom between the sites, with an empty site beside it, has sometimes just swung aside by about 1 Å, with its bonds whole. A small v is a vacancy.", "notes_with_values_in_HSE06_unless_they_name_another_method": ["Some of these results are doubtful; see the notes after them."], "band_gap_eV": {"HSE06": 3.14, "DD-r²SCAN": 3.5, "HISS": 3.68, "r²SCAN": 2.61}, "level_above_valence_band_eV": {"HSE06": 0.27, "DD-r²SCAN": 0.39, "HISS": 0.43, "r²SCAN": 0.17}, "distance_between_the_minima_u½Å": {"HSE06": 0.93, "DD-r²SCAN": 1.04, "HISS": 1.28, "r²SCAN": 0.34}, "longest_move_of_an_atom_Å": {"HSE06": 0.19, "DD-r²SCAN": 0.21, "HISS": 0.25, "r²SCAN": 0.06}, "part_of_each_relaxation_energy_from_ions_beyond_the_cell_eV": 0.09, "states": [{"charge": 0, "net_spin_μB": 1, "structure_in_HSE06": "One Be lies on a 4-fold site of Si, with 4 C at 1.75 to 2.14 Å. One Ga lies on a 4-fold site of Si, with 4 C at 1.97 to 2.14 Å. Those two atoms are 2.92 Å apart.", "relaxation_is_a_rough_one_from_an_extended_curve_in": "HSE06, DD-r²SCAN, HISS and r²SCAN", "relaxation_energy_eV": {"HSE06": 0.29, "DD-r²SCAN": 0.32, "HISS": 0.59, "r²SCAN": 0.13}, "phonon_energy_meV": {"HSE06": 44, "DD-r²SCAN": 45, "HISS": 50, "r²SCAN": 51}, "Huang_Rhys_factor": {"HSE06": 5.3, "DD-r²SCAN": 5.9, "HISS": 11.0, "r²SCAN": 1.6}}, {"charge": -1, "net_spin_μB": 0, "structure_in_HSE06": "One Be lies on a 4-fold site of Si, with 4 C at 1.80 to 2.29 Å. One Ga lies on a 4-fold site of Si, with 4 C at 1.97 to 2.09 Å. Those two atoms are 2.86 Å apart.", "relaxation_is_a_rough_one_from_an_extended_curve_in": "HSE06 and DD-r²SCAN", "relaxation_energy_eV": {"HISS": 0.82, "r²SCAN": 0.14}, "phonon_energy_meV": {"HSE06": 75, "DD-r²SCAN": 74, "HISS": 74, "r²SCAN": 65}, "Huang_Rhys_factor": {"HSE06": 6.1, "DD-r²SCAN": 7.3, "HISS": 11.0, "r²SCAN": 1.6}}], "electron_capture": {"reaction": "Be_Si–Ga_Si(0) + e⁻ → Be_Si–Ga_Si(-1)", "centre": "neutral", "energy_released_eV": {"HSE06": 2.87, "DD-r²SCAN": 3.11, "HISS": 3.25, "r²SCAN": 2.43}, "barrier_rests_on_an_extended_curve_in": "HSE06, DD-r²SCAN, HISS and r²SCAN", "barrier_on_the_curves_eV": {"HSE06": "over 0.5", "DD-r²SCAN": "over 2.5", "HISS": "1.4 to 2.2, by whether the extension is straight or follows the carrier's eigenvalue", "r²SCAN": "over 2.5"}, "Marcus's_barrier_eV": {"HSE06": "over 2.5", "DD-r²SCAN": "over 2.5", "HISS": 2.29, "r²SCAN": "over 2.5"}, "emitted_light_eV": {"HISS": 2.43, "r²SCAN": 2.29}, "its_width_at_0_K_eV": {"HISS": 0.48, "r²SCAN": 0.29}, "no_cross_section": "No usable electron–phonon coupling was obtained."}, "hole_capture": {"reaction": "Be_Si–Ga_Si(-1) + h⁺ → Be_Si–Ga_Si(0)", "centre": "attractive", "energy_released_eV": {"HSE06": 0.27, "DD-r²SCAN": 0.39, "HISS": 0.43, "r²SCAN": 0.17}, "barrier_rests_on_an_extended_curve_in": "HSE06, DD-r²SCAN, HISS and r²SCAN", "barrier_on_the_curves_eV": {"HSE06": 0.0, "DD-r²SCAN": 0.0, "HISS": 0.01, "r²SCAN": 0.0}, "Marcus's_barrier_eV": {"HSE06": 0.01, "DD-r²SCAN": 0.0, "HISS": 0.03, "r²SCAN": 0.0}, "absorbed_light_that_frees_the_carrier_eV": {"HISS": 1.25, "r²SCAN": 0.32}, "no_cross_section": "No usable electron–phonon coupling was obtained."}, "agreement_between_methods": {"the_level_lies": {"in the gap's lower half": "HSE06, DD-r²SCAN, HISS and r²SCAN"}, "the_lower_barrier_on_the_curves_is": {"the hole's": "DD-r²SCAN and r²SCAN"}, "the_electron's_capture_is": {"inverted": "HSE06, DD-r²SCAN, HISS and r²SCAN"}, "the_hole's_capture_is": {"not inverted": "HSE06 and HISS", "inverted": "DD-r²SCAN and r²SCAN"}, "range_of_λ_among_the_hybrids_as_percent_of_its_mean": 62}, "atoms_in_HSE06": {"orbital_that_takes_the_carrier": "By Löwdin's projections at x = 0.5 and one k-point, which can make like atoms differ, it has 34% on C6 (mostly p), 7% on C8 (mostly p) and 6% on C2 (mostly p), and 13% on the half of the atoms that is furthest from the defect.", "bonds_and_near_distances_that_change_most_Å_from_0_to_-1": ["C6–Be1 2.079 → 1.798", "C7–Be1 2.140 → 2.285", "C2–Be1 1.763 → 1.853", "C1–Be1 1.751 → 1.801", "C2–Ga1 2.143 → 2.093", "Si1–C2 1.864 → 1.840"], "columns": "atom | place at x = 0, in Å from the defect's middle | move to x = 1, in Å | moments at x = 0 and 1, in μB | Bader charges likewise", "nearest_atoms": ["Be1 | 0.70 -1.28 0.07 | 0.13 0.12 -0.04 | 0.05 0.01 | 1.63 1.65", "Ga1 | -0.70 1.28 -0.07 | 0.01 -0.02 0.00 | 0.04 -0.05 | 1.30 1.30", "C1 | 0.81 -1.40 1.81 | -0.01 0.00 0.00 | 0.03 0.02 | -2.84 -2.88", "C2 | -0.72 -0.73 -0.81 | -0.04 0.03 0.01 | 0.22 -0.29 | -2.28 -2.28", "C3 | 0.88 2.20 -0.77 | 0.01 0.00 0.00 | 0.01 -0.01 | -2.62 -2.63", "C4 | -0.74 1.25 1.91 | 0.00 0.00 0.01 | 0.01 -0.01 | -2.61 -2.63", "C5 | -2.37 2.17 -0.78 | 0.01 0.00 0.00 | 0.03 -0.06 | -2.55 -2.57", "C6 | 2.42 -0.46 -0.77 | -0.09 -0.04 0.04 | 0.38 0.02 | -2.44 -2.88", "C7 | 0.76 -3.24 -0.78 | 0.00 -0.05 -0.01 | -0.17 0.32 | -2.37 -2.30", "Si1 | -2.29 -1.44 -0.10 | 0.00 0.00 0.00 | 0.03 -0.02 | 2.85 2.86", "Si2 | 2.31 -0.52 -2.63 | 0.01 0.01 0.05 | 0.03 0.00 | 2.87 2.86", "C8 | 3.89 2.15 -0.73 | 0.00 0.01 0.00 | 0.05 0.01 | -2.82 -2.87"]}, "curves_in_HSE06": {"columns": "x | Q in u½Å | the cell's energy in eV above its own minimum, of Be_Si–Ga_Si(0) | of Be_Si–Ga_Si(-1). Brackets mark a point that the curve leaves out, as one charge's electrons are changing their state there or before it, and a dash one that wasn't obtained.", "points": ["-3.82 | -3.54 | (2.937) | (4.407)", "-2.54 | -2.36 | (1.212) | (2.078)", "-1.58 | -1.46 | 0.593 | (0.987)", "-0.91 | -0.85 | 0.195 | (0.554)", "0.00 | 0.00 | 0.000 | (0.346)", "0.25 | 0.23 | 0.012 | 0.251", "0.50 | 0.46 | 0.038 | 0.123", "0.75 | 0.70 | (0.065) | 0.033", "1.00 | 0.93 | (0.091) | 0.000", "1.52 | 1.41 | (0.300) | 0.183", "1.92 | 1.78 | (0.748) | 0.647", "2.30 | 2.13 | – | 1.452", "2.64 | 2.45 | – | 2.661"]}, "host_crystal": {"primitive_cell_Å": ["3.0779 0.0000 0.0000", "-1.5390 2.6655 0.0000", "0.0000 0.0000 10.0772"], "supercell_matrix": [[0, 4, 0], [2, -1, -1], [-5, -2, 0]], "nearest_image_Å": 12.3, "means_over_directions_in_r²SCAN": {"optical_permittivity": 6.64, "static_permittivity": 10.0, "mean_longitudinal_optical_phonon_meV": 121}, "masses_of_one_band_and_valley_in_HSE06": {"electron": {"density_of_states": 0.35, "harmonic_mean": 0.34}, "hole": {"density_of_states": 1.6, "harmonic_mean": 0.68}}}, "notes_on_the_results": {"notes_with_values_in_HSE06_unless_they_name_another_method": ["In the search for starts Be_Si–Ga_Si(0) had another spin within 0.1 eV, so its spin is undecided.", "In the search for starts Be_Si–Ga_Si(-1) had another spin within 0.1 eV, so its spin is undecided.", "At the other charge's structure Be_Si–Ga_Si(-1) has a lower electronic state than the one whose values are given: by 0.16 eV in HISS (net spin 0 μB).", "In HSE06, DD-r²SCAN and HISS Be_Si–Ga_Si(-1) changes its electronic state on the way to the conduction band, probably as its remaining hole hops to the carrier's atom. Its curve is extended from before that change.", "In HISS the curves leave out one or more points at or between the minima, from where the energy or slope breaks from their trend, so barriers beyond that are less sure."]}, "run_times": ["HSE06 relaxation and search for lower electronic states in our DFT code, 3 runs (160 atoms): 45 to 66 s each on one H100.", "HSE06 in our DFT code: both charges' relaxations, the points of both curves, and the searches for lower electronic states (160 atoms): 273 s on one H100.", "HSE06 relaxation of the perfect supercell, and band edges in the primitive cell, in our DFT code (160 atoms): 12 s on one H200.", "HSE06 electron–phonon couplings with the band edges in our DFT code (160 atoms): 96 s on one H100.", "DD-r²SCAN in our DFT code: both charges' relaxations, the points of both curves, and the searches for lower electronic states (160 atoms): 432 s on one H100.", "DD-r²SCAN relaxation of the perfect supercell, and band edges in the primitive cell, in our DFT code (160 atoms): 15 s on one H100.", "HISS in our DFT code: both charges' relaxations, the points of both curves, and the searches for lower electronic states (160 atoms): 367 s on one H100.", "HISS relaxation of the perfect supercell, and band edges in the primitive cell, in our DFT code (160 atoms): 33 s on one H200.", "r²SCAN in our DFT code: both charges' relaxations, the points of both curves, and the searches for lower electronic states (160 atoms): 1,858 s on 32 vCPUs (Intel Xeon Platinum 8488C).", "r²SCAN relaxation of the perfect supercell, and band edges in the primitive cell, in our DFT code (160 atoms): 17 s on 32 vCPUs (AMD EPYC)."]}